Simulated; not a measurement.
{"formula": "Ac2NI2Cl", "space_group": "Ibam", "property": "effective masses", "method": {"name": "r²SCAN+rVV10 without spin–orbit coupling or phonons, as the bare bands' conductivity masses, averaged over each edge's carriers at 300 K", "program": "The DFT code and BoltzTraP2 26.3.1", "known_error": "In our tests against HSE06 with spin–orbit coupling, r²SCAN's mean masses were 8% off for the electrons of 12 semiconductors and 13% off for the holes of nine, which were mostly too light."}, "notes": ["A carrier's mass is the harmonic mean over directions.", "The distance to the next band is the least at one k-point, among the states within 0.1 eV of the edge.", "Spin–orbit coupling on its heavy atoms can change the masses markedly.", "The remaining notes are on the crystal's structure and ground state.", "The gap of a halide in r²SCAN+rVV10 is typically 25 to 35% too narrow, by our tests.", "With spin–orbit coupling a gap in r²SCAN+rVV10 is usually too narrow, so it needn't be nearer the real one than the gap without."], "values": {"electron_mass_mₑ": 0.5, "electron_masses_by_direction_mₑ": {"along a": 0.4, "along c": 0.44, "along b": 0.84}, "electron_density_of_states_mass_mₑ": 0.52, "effective_density_of_conduction_states_at_300_K_per_cm3": 9.4e+18, "conduction_bottom_at": "Γ", "distance_to_the_next_conduction_band_eV": 0.58, "hole_mass_mₑ": 1.4, "hole_masses_by_direction_mₑ": {"along c": 0.9, "along b": 1.3, "along a": 4.5}, "hole_density_of_states_mass_mₑ": 1.9, "effective_density_of_valence_states_at_300_K_per_cm3": 6.8e+19, "valence_top_at": "Γ", "distance_to_the_next_valence_band_eV": 0.0}, "structure": {"cell": {"a": 6.93, "b": 16.162, "c": 6.505}, "sites": [["Ac", "8j", 0.183, 0.0842, 0], ["N", "4a", 0, 0, 0.25], ["I", "8j", 0.2549, 0.8163, 0], ["Cl", "4b", 0.5, 0, 0.25]], "relaxed_in": "r²SCAN+rVV10", "starting_structure": "a calculated one from the Alexandria database"}, "ground_state": {"method": "r²SCAN+rVV10", "program": "dft", "energy_above_hull_meV_per_atom": 0, "magnetic_order": "none"}, "run_times": {"this_property": ["r²SCAN+rVV10 single point with band energies, 6 runs (12 atoms, 32 k-points): from 14 s (bands at 32 k-points) to 1.9 min (bands at 320 k-points) on 16 vCPUs, summing to 6.0 min.", "BoltzTraP2, band interpolation and Boltzmann transport (12 atoms, 6 bands, 584 irreducible k-points): 23 s on 4 vCPUs (Intel Xeon).", "Together these used 97 vCPU-minutes."]}}